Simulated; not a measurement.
{"formula": "RbNiBr3", "space_group": "P6_3/mmc", "property": "surface energy and band edges", "of": {"face": "(1 1 -2 0)", "termination": "Br, with RbNiBr at 1.77 Å beneath it as cut"}, "method": {"name": "r²SCAN+U+rVV10 (U = 2.4 eV on Ni) on a slab, with HSE06 for the band edges that are marked so", "program": "dft", "known_error": "Magnets with a gap are untested, and on ten faces of other crystals ionisation energies were on average 0.8 eV too low in r²SCAN and 0.4 eV off in HSE06, and up to 1.7 and 1.1 too low. No slab in those tests had a U."}, "notes": ["The slab was started in the crystal's magnetic order, and no other was tried at the face.", "The band edges are the crystal's own, and leave out the face's states in the gap.", "The moments are sizes, for each element's outermost atoms, however deep those lie. Each is within a sphere whose radius is about 0.4 of its atom's shortest bond, so a change in that bond at the face changes the value by that alone.", "The cut parts a slightly buckled plane of atoms, and a face that ends in the whole plane can have very different values.", "The cut breaks 20.5 Rb–Br (3.64 to 3.78 Å) bonds per nm², for the two new faces together.", "With a U, the d or f electrons at a face may have several states, and no other was sought.", "The slab is bare and stoichiometric. A learned potential (PET-OMat) chose its cut and starting positions, from which r²SCAN+U+rVV10 relaxed it, with its middle held. A reconstruction may have been missed.", "The remaining notes are on the crystal's structure and ground state.", "In our tests on five chlorides and bromides, the gap in r²SCAN with a U was up to 1.5 eV too narrow.", "r²SCAN+U+rVV10 can choose the wrong magnetic order, or give one to a crystal that really has none."], "values": {"surface_energy_J_per_m2": 0.26, "ionisation_energy_eV": 6.78, "electron_affinity_eV": 4.09, "ionisation_energy_hse06_eV": 7.22, "electron_affinity_hse06_eV": 3.6, "gap_at_face_eV": 2.31, "filled_surface_states_above_valence_top_eV": 0.39, "tensile_surface_stress_averaged_over_directions_N_per_m": -0.1, "outer_atoms_move_out_from_slab_middle_A": {"Br": -0.07}, "moment_within_spheres_of_topmost_atoms_μB": {"Ni": 1.63}, "their_moment_within_spheres_in_the_crystal_μB": {"Ni": 1.62}}, "structure": {"cell": {"a": 7.283, "c": 6.185}, "sites": [["Rb", "2c", "1/3", "2/3", 0.25], ["Ni", "2a", 0, 0, 0], ["Br", "6h", 0.8385, 0.677, 0.25]], "relaxed_in": "r²SCAN+U+rVV10 (U = 2.4 eV on Ni)", "starting_structure": "a measured one from the Crystallography Open Database", "slab": {"atoms": 60, "thickness_A": 21.8, "surface_cell": {"a": 6.18, "b": 12.61, "gamma": 90.0}}}, "ground_state": {"method": "r²SCAN+U+rVV10", "program": "dft", "energy_above_hull_meV_per_atom": 0, "magnetic_order": "antiferromagnetic"}, "notes_on_the_results": {"notes": ["Another cut of this face gives 0.43 J/m²."]}, "run_times": {"this_property": ["The learned potential PET-OMat, first guess at the structure, which DFT may not use (20 atoms): 10 s on 4 vCPUs (AMD EPYC).", "The learned potential PET-OMat, screening and relaxations of candidate slabs, 4 runs: from 2.1 min (at most 96 atoms, 1 face) to 5.2 min (at most 96 atoms, 9 faces) on 16 vCPUs (AMD EPYC), summing to 15 min.", "r²SCAN+U+rVV10 relaxation in a fixed cell, 10 runs (spin-polarised, cell with vacuum): from 25 s (20 atoms, 9 k-points, 3 steps) to 5.5 min (100 atoms, 3 k-points, 8 steps) on 16 vCPUs (AMD EPYC), summing to 20 min.", "r²SCAN+U+rVV10 single point, 17 runs (spin-polarised): from 12 s (20 atoms, 24 k-points) to 6.6 min (100 atoms, 8 k-points, cell with vacuum) on 16 vCPUs (AMD EPYC), summing to 26 min.", "r²SCAN+U+rVV10 single point (20 atoms, 4 k-points, spin-polarised, cell with vacuum): 16 s on 4 vCPUs (AMD EPYC).", "r²SCAN+U+rVV10 single point with band energies, 5 runs (spin-polarised, cell with vacuum): from 67 s (40 atoms, 12 k-points, bands at 16 k-points) to 9.3 min (100 atoms, 8 k-points, bands at 11 k-points) on 16 vCPUs (AMD EPYC), summing to 24 min.", "r²SCAN+U+rVV10 single point with band energies (20 atoms, 18 k-points, bands at 1 k-point, spin-polarised): 20 s on 4 vCPUs (AMD EPYC).", "HSE06 single point with band energies (20 atoms, 18 k-points, bands at 4 k-points, spin-polarised): 35 s on 32 vCPUs (AMD EPYC).", "HSE06 single point, 5 runs (spin-polarised, cell with vacuum): from 39 s (20 atoms, 4 k-points) to 4.3 min (60 atoms, 2 k-points) on 16 vCPUs (AMD EPYC), summing to 12 min.", "Together these used 26 vCPU-hours.", "These runs were for 5 cuts of its faces together."]}}